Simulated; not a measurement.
{"formula": "Bi4V2O11", "space_group": "C2", "property": "spin–orbit splittings at the band edges", "method": {"name": "r²SCAN with spin–orbit coupling", "program": "dft", "known_error": "In our tests on 11 semiconductors with no atom heavier than tellurium, r²SCAN's split-off energies were typically 5% under the measured ones (in Carrier and Wei, arXiv:cond-mat/0403409), while its gaps are usually too narrow, and its spin splittings have had only one test against measurement (Sakano et al., arXiv:1205.3005)."}, "notes": ["The bands, and so the gap, were made self-consistent with spin–orbit coupling, with no atom moved.", "Coordinates of k are in the reciprocal axes of the conventional cell.", "The remaining notes are on the crystal's structure and ground state.", "The gap in r²SCAN is typically 20 to 30% too narrow, by our tests."], "caution": "The crystal's structure or ground state is in some doubt; see the notes after the results.", "structure": {"cell": {"a": 15.273, "b": 5.555, "c": 11.066, "beta": 90.24}, "sites": [["Bi", "4c", 0.1644, 0, 0.2597], ["Bi", "4c", 0.163, 0.5507, 0.5011], ["Bi", "4c", 0.1675, 0.5872, 0.9893], ["Bi", "4c", 0.1767, 0.0032, 0.7467], ["V", "2a", 0, 0.0439, 0], ["V", "2b", 0, 0.0742, 0.5], ["V", "4c", 0.0067, 0.514, 0.2226], ["O", "4c", 0.0087, 0.2366, 0.3708], ["O", "4c", 0.0221, 0.2429, 0.1213], ["O", "4c", 0.0268, 0.7195, 0.1131], ["O", "4c", 0.0863, 0.6207, 0.3171], ["O", "4c", 0.0969, 0.9175, 0.5192], ["O", "4c", 0.0985, 0.5746, 0.7418], ["O", "4c", 0.1083, 0.9646, 0.9603], ["O", "4c", 0.2412, 0.2724, 0.1312], ["O", "4c", 0.2438, 0.263, 0.3742], ["O", "4c", 0.2402, 0.7685, 0.1317], ["O", "4c", 0.2466, 0.7624, 0.3769]], "relaxed_in": "r²SCAN", "starting_structure": "a calculated one from the Alexandria database"}, "values": {"r²SCAN_gap_without_the_coupling_eV": 1.82, "r²SCAN_gap_with_the_coupling_eV": 1.84, "valence_top_at": "near k = (0.08, 0.42, 0)", "conduction_bottom_at": "zone-boundary point k = (1, 0, −0.5)", "valence_spin_splitting_meV": 4, "conduction_spin_splitting_meV": 0, "conduction_spin_splitting_coefficient_α_eV_Å": "under 0.05"}, "ground_state": {"method": "r²SCAN", "program": "dft", "energy_above_hull_meV_per_atom": 33, "magnetic_order": "none"}, "notes_on_the_results": {"notes": ["Without the coupling, neither edge is a threefold level that lies clear of the other bands, so no split-off energy is given.", "Spins at the valence edge: the band's two branches lie 4.0 meV apart. The edge lies 0.196 Å⁻¹ from the zone-boundary point k = (0.5, 0.5, 0), where time reversal makes them meet, and 19 meV higher than the band there. That is more than the splitting, so the edge has been moved by something else, and no linear coefficient describes it. Close to that point the band's branches part by 2αk, with α of 0.09 eV Å roughly along [0 3 1] and next to nothing across it, which doesn't count as the edge's.", "Spins at the conduction edge: the band's two branches lie within 1 meV of each other. Near the zone-boundary point k = (1, 0, −0.5) they have no splitting that is linear in k, or one with a coefficient under 0.05 eV Å. The fit gives about 0.030, which is too small to be resolved here.", "The remaining notes are on the crystal's structure and ground state.", "Such an estimate is often off by about 10 meV per atom. The estimate rests on a structure that a learned potential relaxed, and DFT didn't.", "Another structure of this formula, one from the Materials Project in space group P2_1/c, lies 27 meV per atom below the crystal."]}, "run_times": {"this_property": ["r²SCAN+SOC single point with band energies (34 atoms, 24 k-points, with a search for the band edges over many further k-points): 2.1 min on 16 vCPUs (AMD EPYC)."]}}